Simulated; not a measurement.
{"formula": "AgSb2TeSe3", "space_group": "R-3m", "property": "electric field gradients and quadrupole couplings", "method": {"name": "r²SCAN+rVV10", "program": "dft", "known_error": "In our tests on 74 crystals, 83 quadrupole couplings of various elements lay typically 10% from the measured ones, and within 25% four times in five, though small ones can be far off."}, "notes": ["The gradients are for atoms at rest. Vzz is the tensor's principal value of largest size. A coupling is the size of eQVzz/h, for the isotope's tabulated quadrupole moment Q (Stone, IAEA, INDC(NDS)-0833, 2021). A site's number counts its element's sites in the structure's order.", "Spin–orbit coupling is left out, which can move the gradients at and beside Sb and Te. In our tests it moved some heavy elements' by next to nothing, and Bi's in Bi₂Se₃ by over half."], "caution": "Some of these results are doubtful; see the notes after them.", "structure": {"cell": {"a": 8.225, "c": 20.486}, "sites": [["Ag", "6c", 0, 0, 0.3946], ["Sb", "3a", 0, 0, 0], ["Sb", "9d", 0.5, 0, 0.5], ["Te", "6c", 0, 0, 0.2577], ["Se", "18h", 0.1578, 0.8422, 0.0876]], "relaxed_in": "r²SCAN+rVV10", "starting_structure": "a calculated one from the Alexandria database"}, "values": {"sites": {"Ag": {"Vzz_1e21_V_per_m2": 6.5, "asymmetry": 0.0}, "Sb1": {"Vzz_1e21_V_per_m2": -0.37, "asymmetry": 0.0, "Vzz_axis": "along c", "isotope": "121Sb", "quadrupole_coupling_size_MHz": 4.91, "highest_NQR_line_MHz": 1.47}, "Sb2": {"Vzz_1e21_V_per_m2": -5.29, "asymmetry": 0.04, "Vzz_axis": "towards a neighbouring Te", "isotope": "121Sb", "quadrupole_coupling_size_MHz": 69.5, "highest_NQR_line_MHz": 20.8}, "Te": {"Vzz_1e21_V_per_m2": 10.3, "asymmetry": 0.0}, "Se": {"Vzz_1e21_V_per_m2": 4.42, "asymmetry": 0.48}}}, "ground_state": {"method": "r²SCAN+rVV10", "program": "dft", "energy_above_hull_meV_per_atom": 78, "magnetic_order": "none"}, "notes_on_the_results": {"notes": ["By Löwdin's projections, Sb1's p orbital along the axis of Vzz holds 0.80 electrons, and the two across it 0.79 each on average; Sb2's p orbital along the axis of Vzz holds 0.91 electrons, and the two across it 0.83 each on average. These counts move charge from anions to cations, so they compare only between sites with like neighbours, and to about 0.03 electron. In our tests an imbalance of under 0.2 electron followed the gradient poorly.", "At Ag, Te and Se, a coarser mesh of k-points may change the gradient by up to a quarter, or by 0.04 × 10²¹ V/m² where it is small."]}, "run_times": {"this_property": ["r²SCAN+rVV10 single point with electric field gradients, 2 runs (14 atoms): 14 s (6×6×6 k-mesh) and 21 s (8×8×8 k-mesh) on 16 vCPUs (AMD EPYC).", "r²SCAN+rVV10 single point (14 atoms, 6×6×6 k-mesh): 20 s on 16 vCPUs (AMD EPYC).", "Together these used 15 vCPU-minutes."]}}